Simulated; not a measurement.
{"formula": "Na2Sn(OH)6", "space_group": "R-3", "property": "relaxed structure and formation energy", "method": {"name": "r²SCAN+rVV10", "program": "dft", "known_error": "On layered crystals in our tests, it missed measured formation enthalpies by 0.08 eV per atom and volumes by 1.9% on average. Its competing phases and elements may have used any of our builds. Put on one zero, their energies agreed within 0.13 meV per atom in nine of ten, but about one magnetic run in fifty ended in another state."}, "notes": ["The values with spin–orbit coupling rest on a further run, with no atom moved. All the others leave it out.", "The hull is built from a list of measured and predicted phases of these elements, in the same method. Most of those were relaxed by a learned potential and then loosely by DFT, which in a few left the potential's cell as it was.", "The formation energy leaves out zero-point energy, which matters with so much hydrogen.", "The formation energy is relative to bcc Na, grey Sn, O₂ molecules and H₂ molecules.", "A real form can lie above another if it is made at high pressure or temperature. DFT can also misrank two forms, as r²SCAN puts rutile above anatase, and hcp Co above bcc.", "The gap in r²SCAN+rVV10 is typically 20 to 30% too narrow, by our tests."], "caution": "Some of these results are doubtful; see the notes after them.", "structure": {"cell": {"a": 5.875, "c": 13.922}, "sites": [["Na", "6c", 0, 0, 0.333], ["Sn", "3a", 0, 0, 0], ["O", "18f", 0.0373, 0.3724, 0.7479], ["H", "18f", 0.0937, 0.7057, 0.519]], "relaxed_in": "r²SCAN+rVV10", "before_relaxation": {"source": "a calculated one from the Materials Project", "space_group": "R-3", "cell": {"a": 6.624, "c": 13.615}, "sites": [["Na", "6c", 0, 0, 0.3828], ["Sn", "3a", 0, 0, 0], ["O", "18f", 0.0404, 0.4617, 0.7536], ["H", "18f", 0.0057, 0.6297, 0.5411]]}}, "values": {"formation_energy_eV_per_atom": -1.458, "energy_above_hull_meV_per_atom": 8, "cohesive_energy_eV_per_atom": 3.91, "band_gap_eV": 4.19, "gap_is_direct": false, "least_direct_gap_eV": 4.38, "density_g_per_cm3": 3.19, "volume_Å3_per_atom": 9.25, "magnetic_order": "none", "formation_energy_with_spin_orbit_eV_per_atom": -1.456, "band_gap_with_spin_orbit_eV": 4.19, "least_direct_gap_with_spin_orbit_eV": 4.38, "dimensions_of_bonding": 2, "is_polar": false, "nearest_neighbours_Å": {"O–H": 0.97, "Sn–O": 2.07, "Na–O": 2.36}, "neighbours": {"Na": "6 O (3 at 2.36 and 3 at 2.37 Å) [NaO₆ octahedron, angles 74 to 99°]", "Sn": "6 O at 2.07 Å [SnO₆ octahedron]", "O": "1 H at 0.97 Å, 1 Sn at 2.07 Å and 2 Na at 2.36 and 2.37 Å", "H": "1 O at 0.97 Å, facing 1 O at 2.33 Å (O–H···O 143°)"}, "shortest_distances_of_other_pairs_Å": {"Na–Na": 3.39, "Na–Sn": 3.39}, "lowest_mixture_of_other_formulas": [{"formula": "Na2(OH)2·7H2O", "space_group": "P2_1/c", "share_of_atoms": 0.675, "formation_energy_eV_per_atom": -1.181, "structure_is_from": "the Materials Project"}, {"formula": "Na2SnO3", "space_group": "C2/m", "share_of_atoms": 0.25, "formation_energy_eV_per_atom": -1.981, "structure_is_from": "the Materials Project"}, {"formula": "SnO2", "space_group": "P4_2/mnm", "share_of_atoms": 0.075, "formation_energy_eV_per_atom": -1.953, "structure_is_from": "the Materials Project"}], "energy_above_that_mixture_meV_per_atom": -19}, "measured": ["Measured at an unlisted temperature: a = 5.951 Å and c = 14.191 Å (Jacobs and Stahl, Zeitschrift für anorganische und allgemeine Chemie 626, 1863, 2000; COD 1526467). The relaxed volume is 4.4% smaller. In the measured cell, the relaxed fractional coordinates put every atom but H within 0.04 Å of its measured place, and every H within 0.31 Å. A measured place of H is often rough, above all where it was found with X-rays, which hardly see H and put it too near the atom that it is bonded to.", "Measured: density 3.03 g/cm³ (given as specific gravity).", "Measured: density 3 g/cm³ (hexagonal, single crystal)."], "notes_on_the_results": {"notes": ["DFT reaches this structure both by itself and after a learned potential has taken the relaxation's first steps. No distortion of lower symmetry was looked for, except any that an order of spins or orbitals brings, so the crystal may be unstable against one.", "The crystal's relaxation moved far from the starting structure.", "Through its 6 O, Na shares edges with 3 Na and 3 Sn. Through its 6 O, Sn shares edges with 6 Na.", "The strongest bonds, judged by their lengths, form layers, and the shortest contact between those is H–H at 2.13 Å. Between atoms other than H it is O–O at 2.98 Å.", "The crystal lies 8 meV per atom above another structure of this formula, one from OQMD in space group P-3. That structure has a formation energy of −1.466 eV per atom and 9.1 Å³ per atom, and is listed with 15 atoms in its primitive cell. On its own mesh of k-points, that structure's gap is 4.5 eV in r²SCAN+rVV10.", "No moments survive from a start with parallel spins.", "The band gap is indirect, from the zone-boundary point k = (0, 0.5, 1) to Γ. The least direct gap lies at Γ. Here k is in the reciprocal axes of the conventional cell."]}, "run_times": {"relaxation_and_ground_state": ["r²SCAN+rVV10 single point, 3 runs (15 atoms): from 4 s (50 k-points) to 10 s (4×4×4 k-mesh, spin-polarised) on 4 vCPUs (Intel Xeon), summing to 19 s.", "r²SCAN+rVV10 relaxation, 3 runs (15 atoms): from 6 s (50 k-points, 2 steps) to 10 s (4×4×4 k-mesh, 10 steps) on 16 vCPUs (AMD EPYC), summing to 25 s.", "r²SCAN+rVV10 relaxation (15 atoms, 7×7×7 k-mesh, 2 steps): 12 s on 4 vCPUs (Intel Xeon 6975P-C).", "r²SCAN+rVV10 single point with band energies, 2 runs (15 atoms, 4×4×4 k-mesh): 6 s (bands at 25 k-points) and 11 s (bands at 81 k-points) on 4 vCPUs.", "r²SCAN+rVV10+SOC single point with band energies (15 atoms, 50 k-points, bands at 10 k-points): 5 s on 16 vCPUs (AMD EPYC).", "Together these used 11 vCPU-minutes."]}}